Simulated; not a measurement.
{"formula": "FrHgSn", "space_group": "Cm", "property": "band gap", "method": {"name": "HSE06, without phonons or spin–orbit coupling", "program": "dft", "known_error": "In our tests HSE06 closed several narrow gaps, of up to 0.3 eV, and an optical one of 0.75 eV. A zero can also be false where the real crystal has a lower symmetry."}, "notes": ["The remaining notes are on the crystal's structure and ground state.", "Nearly all the compounds of Fr from which the hull is built are copies of like elements' compounds, so a missing competing phase is likelier than usual."], "structure": {"cell": {"a": 13.811, "b": 4.676, "c": 9.288, "beta": 126.08}, "sites": [["Fr", "2a", 0, 0, 0], ["Fr", "2a", 0.1536, 0, 0.7227], ["Hg", "2a", 0.3745, 0, 0.5661], ["Hg", "2a", 0.6959, 0, 0.404], ["Sn", "2a", 0.4433, 0, 0.3183], ["Sn", "2a", 0.7871, 0, 0.1809]], "relaxed_in": "r²SCAN", "starting_structure": "a guess, made by putting other elements into another crystal's structure, with its cell estimated from like compounds, by learned potentials and a fit to DFT's volumes"}, "values": {"band_gap_eV": 0.0, "band_gap_with_spin_orbit_eV": null}, "ground_state": {"method": "r²SCAN", "program": "dft", "energy_above_hull_meV_per_atom": 34, "band_gap_eV": 0.0, "band_gap_with_spin_orbit_eV": 0.0, "magnetic_order": "none"}, "notes_on_the_results": {"notes": ["HSE06 with spin–orbit coupling wasn't run, since so plain a metal would have no gap with it either."]}, "run_times": {"this_property": ["HSE06 single point with band energies (6 atoms, 72 k-points, bands at 7 k-points): 30 s on 16 vCPUs (AMD EPYC)."]}}